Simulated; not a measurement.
{"series": "A film of polar (Pca2₁) Hf₀.₅Zr₀.₅O₂ (001), 8 cation planes thick, at the polar bulk's lattice, between two like electrodes, with Zn in place of all the outermost cations and 1 O removed for each outermost cation at the top face", "what_changes": "both electrodes", "about": "These values are gathered from the members' own records, and the series may have further members that aren't given here. A pair of members is compared in the methods that have both. The methods disagree on it if two put it in opposite orders, each by more than any stated margin, and it's otherwise too close to tell if one is within that margin. Signs are counted likewise. A percentage is null where the mean size is within the margin. Agreement between methods doesn't show that they're right.", "quantities": [{"quantity": "the electron barrier at the top electrode, with the polarisation pointing towards it, with HSE06's band edges, in eV"}, {"quantity": "the electron barrier at the top electrode, with the polarisation pointing towards it, in eV"}, {"quantity": "the electron barrier at the top electrode, with the polarisation pointing away from it, with HSE06's band edges, in eV"}, {"quantity": "the electron barrier at the top electrode, with the polarisation pointing away from it, in eV"}, {"quantity": "the upward polarisation in the film's middle, as a share of the bulk's at the same strain, after relaxing from the upward state", "methods_and_checks": ["Each is a shorted, periodic stack at 0 K, relaxed in r²SCAN+rVV10 in VASP from one domain, with interfaces that the learned potential PET-MAD proposed. The other methods are single points on that structure. The electrodes are strained onto the film, by amounts and in cells that can differ between members. An alloy is one ordered arrangement. A stack with an electrode of pure Fe, Co or Ni has collinear spin, and any other has no spin, even if it's magnetic. The barriers' changes on switching also miss our mark. Eight are a mean of 0.7 eV (130%) from measured ones, which is worse than guessing no change. SrRuO₃'s screening length on BaTiO₃ is 2.1 and 3.4 times two measured ones. An electrode twice as thick moved two stacks' changes by 0.05 eV (14 and 10%). Faces of nearly the same energy can have very different barriers, and the search can miss a lower one. Between HfO₂, Hf₀.₅Zr₀.₅O₂ and ZrO₂ on one electrode, beyond the usual shift between those films, 30% of the barriers differed by over 0.25 eV (14% of their mean), and the worst by 2.5 eV, which can reverse the change on switching. So such a difference may come from the face that was found, and not from the film or electrode."]}, {"quantity": "the downward polarisation in the film's middle, as a share of the bulk's at the same strain, after relaxing from the downward state", "methods_and_checks": ["Each is a shorted, periodic stack at 0 K, relaxed in r²SCAN+rVV10 in VASP from one domain, with interfaces that the learned potential PET-MAD proposed. The other methods are single points on that structure. The electrodes are strained onto the film, by amounts and in cells that can differ between members. An alloy is one ordered arrangement. A stack with an electrode of pure Fe, Co or Ni has collinear spin, and any other has no spin, even if it's magnetic. The barriers' changes on switching also miss our mark. Eight are a mean of 0.7 eV (130%) from measured ones, which is worse than guessing no change. SrRuO₃'s screening length on BaTiO₃ is 2.1 and 3.4 times two measured ones. An electrode twice as thick moved two stacks' changes by 0.05 eV (14 and 10%). Faces of nearly the same energy can have very different barriers, and the search can miss a lower one. Between HfO₂, Hf₀.₅Zr₀.₅O₂ and ZrO₂ on one electrode, beyond the usual shift between those films, 30% of the barriers differed by over 0.25 eV (14% of their mean), and the worst by 2.5 eV, which can reverse the change on switching. So such a difference may come from the face that was found, and not from the film or electrode."]}, {"quantity": "the top electrode's electron barrier with the polarisation pointing away from it, less that with it pointing towards it, in eV"}, {"quantity": "the top electrode's effective screening length, in Å"}, {"quantity": "the built-in voltage, as the top's electron barrier less the bottom's at no displacement field, in V"}, {"quantity": "the energy polarised upwards less downwards, in J/m²", "methods_and_checks": ["Each is a shorted, periodic stack at 0 K, relaxed in r²SCAN+rVV10 in VASP from one domain, with interfaces that the learned potential PET-MAD proposed. The other methods are single points on that structure. The electrodes are strained onto the film, by amounts and in cells that can differ between members. An alloy is one ordered arrangement. A stack with an electrode of pure Fe, Co or Ni has collinear spin, and any other has no spin, even if it's magnetic. These energies have no measured values to be checked against. Faces of nearly the same energy can have very different barriers, and the search can miss a lower one. Between HfO₂, Hf₀.₅Zr₀.₅O₂ and ZrO₂ on one electrode, beyond the usual shift between those films, 30% of the barriers differed by over 0.25 eV (14% of their mean), and the worst by 2.5 eV, which can reverse the change on switching. So such a difference may come from the face that was found, and not from the film or electrode."]}]}